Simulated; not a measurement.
{"title": "Dissociative adsorption, on bare Si(100), with buckled dimers (p(2×2)): AlMe₂Cl monomer dissociates at its bond to Me", "sort": "dissociative adsorption", "process": "Steps of this sort occur in chemical vapour and atomic layer deposition. These molecules and this surface are one of many combinations that were calculated for comparison, and need not be a working process.", "equation": "AlMe₂Cl → AlMeCl* + Me*", "notation": "A star marks what is bound to the surface. Me is methyl. AlMe₂Cl arrives as a monomer. Such compounds can form dimers or chains, and the energies leave out what it takes to part those.", "surface": "bare Si(100), with buckled dimers (p(2×2))", "molecules": ["AlMe₂Cl, chlorodimethylaluminium (DMAC)"], "series": [{"series": "on several surfaces: AlMe₂Cl monomer dissociates at its bond to Me", "what_changes": "the surface", "here": "bare Si(100), with buckled dimers (p(2×2))"}, {"series": "on bare Si(100), with buckled dimers (p(2×2)): a precursor of Al dissociates at its bond to Me", "what_changes": "the rest of the precursor", "here": "AlMe₂Cl monomer"}], "method": {"slab": "The slab was cut from the bulk crystal, with 7 atomic layers and an H-capped back. The lowest 2 layers and their H are held. The cell has r²SCAN+rVV10's own lattice constants. The p(2×2) buckling stands in for the real face's closely related c(4×2). For this record DFT relaxed all but the 32 held atoms of the slab's 72 (Si₅₆H₁₆), in a periodic cell of 10.87 by 10.87 Å at 90° (1.18 nm²) that is 27.5 Å high. Any DFT that went into making the slab beforehand, as for its lattice constants, was done in our DFT code, another plane-wave PAW code.", "dft": "Plane-wave PAW DFT in VASP 6.6.1, with a cutoff of 500 eV, a 2×2 mesh of k-points shifted from Γ by 0.5 and 0.5 of a step, Gaussian smearing of 0.01 eV and a dipole correction. Each gas is one molecule in a box, at the same cutoff. The PAW datasets are VASP's Al, C_GW_new, Cl_h, H_GW and Si, whose projectors are applied in real space on slabs. Structures were converged on r²SCAN+rVV10's own forces, to 0.03 eV/Å unless a doubt says otherwise, by our optimiser, in which a learned potential only chooses the next point. Each energy is then a single point from a fresh start, with its total moment held at a whole number. Where a closed shell on a slab had orbitals that polarise easily, or a narrow gap, a start with opposed moments was tried too, and a triplet if that won, if the gap was narrow or, in r²SCAN+rVV10, if one atom had filled and empty levels close together. A molecule with a small gap was tried at other total moments. Other methods began from r²SCAN+rVV10's moments, and on a slab kept an open shell's total. The lowest state is given, and that search can miss a lower one. The values in HSE06-D3(BJ), rev-vdW-DF2 and RPBE are such single points on r²SCAN+rVV10's structures, and not those methods' own minima or saddles. RPBE has no dispersion term, so can put a state that dispersion binds, as it does a large adsorbed molecule, far too high. Short launches in RPBE start each run, seed its spins, and print the charges of r²SCAN+rVV10's orbitals, which they then hold still. Their energies and forces, of which VASP can warn, aren't used.", "search": "Paths were searched with the potential PET-MAD (PET-MAD-S 1.6, learned from r²SCAN without spin), with D3(BJ) added. From 8 choices of reacting atoms it relaxed 198 poses with the bonds half made, tried to climb from 29 of them to saddles, and drove the bonds from 20 other starts, and found 12 paths, repeats included. The choices were of these sorts: with the molecule's Al brought to a Si atom bonded to three Si, and its C to a Si atom bonded to three Si, across the bond between those; with the molecule's Al brought to a Si atom bonded to three Si, and its C to a Si atom bonded to three Si. A second learned potential made 142 further searches for saddles and relaxed 200 poses of the adsorbed gas. One of the lowest paths was then tried in DFT. A lower path, or another reaction altogether, may exist. Any barrier between the gas and the path's start wasn't searched for in DFT.", "zero_point_terms": "They are harmonic, from the vibrations of 16 atoms at and around the reacting bonds, with all the others held. Each is for r²SCAN+rVV10's own states, and needn't suit a method whose value is between others. DFT's are from central differences of 0.03 Å, which soften the turning of an X–H, so that a free H₂'s or HF's reads up to about 200i cm⁻¹. "}, "known_errors": ["This sort of step missed our check against measurements. Against 2 measured activation energies of water's and methanol's sticking on Si(001), with zero-point terms added, r²SCAN+rVV10 was off by 0.45 eV on average (123% of their mean size), and too low in each. On the same structures the error was 0.27 eV (74%) in HSE06-D3(BJ), 0.33 eV (92%) in rev-vdW-DF2, 0.15 eV (40%) in RPBE. An apparent activation energy of sticking is only a rough measure of the saddle's energy from the gas. No precursor was checked. These checks, and any counts of repeated searches, are from calculations in our DFT code, another code. On our DFT code's structures for 81 cases, VASP's barriers and energies differed from that code's by a mean 0.016 eV in r²SCAN+rVV10 (1.4% of their mean size), by 0.009 eV or less in HSE06-D3(BJ) and RPBE (under 1%), and by 0.031 eV in rev-vdW-DF2 (3%). In the 38 quickest of 64 cases that were repeated whole, r²SCAN+rVV10's values differed by a median 0.013 eV (1%). But three of those searches ended with another path or site, and had values up to fourfold, or 1.5 eV, apart.", "In 97 random steps of this kind, searched with one potential, a second search with twice the tries found a path more than 0.1 eV lower, or one with no barrier, in 16, where barriers averaged 0.9 eV. Three slower ones hadn't ended, and neither search can find a mechanism that wasn't among its routes.", "In our DFT code, a finer k-mesh moved barriers and reaction energies by under 0.01 eV on average (under 1%), and by 0.17 eV at most.", "Energies are electronic ones, extrapolated to no smearing, with no zero-point, thermal or entropy terms and no spin–orbit coupling. They hold for this slab and coverage, and the slab's size wasn't varied for this case."], "reacting_bonds": {"site_and_mechanism": "with the molecule's Al brought to a Si atom bonded to three Si, and its C to a Si atom bonded to three Si, across the bond between those", "bonds_to_form": ["Al73–Si50", "C78–Si53"], "bonds_to_break": ["Al73–C78"], "bonds_free_to_break_or_stay": ["Si50–Si53"]}, "outcome": "No barrier was found along this path. DFT followed it downhill to the reacted state. It starts 0.36 eV below the reactants apart, with the gas's nearest atom 3.3 Å from one of the surface's. The gas can also stay whole, as the adsorbed complex, and the barrier from that is unknown.", "values": [{"quantity": "barrier from the path's start to its end", "definition": "No saddle was found, in r²SCAN+rVV10. The other methods didn't test that.", "eV": {"r²SCAN+rVV10": 0.0}}, {"quantity": "adsorption energy", "definition": "The energy of the adsorbed complex less that of the reactants apart. It's negative where the gas binds, before it reacts. Only places near the reacting sites were searched.", "eV": {"r²SCAN+rVV10": -2.0, "HSE06-D3(BJ)": -2.12, "rev-vdW-DF2": -1.85, "RPBE": -1.16}, "agreement": "The slab's 3 methods with dispersion agree on the sign, and span 0.27 eV, or 14% of r²SCAN+rVV10's value. RPBE, without dispersion, has the same sign as r²SCAN+rVV10.", "zero_point_term_to_add_eV": {"r²SCAN+rVV10": 0.03}}, {"quantity": "reaction energy", "definition": "The energy of the path's end less that of the reactants apart. It's negative where the step releases energy. The product is the minimum in which this path ends, and may not be the lowest.", "eV": {"r²SCAN+rVV10": -2.55, "HSE06-D3(BJ)": -2.67, "rev-vdW-DF2": -2.36, "RPBE": -1.68}, "agreement": "The slab's 3 methods with dispersion agree on the sign, and span 0.31 eV, or 12% of r²SCAN+rVV10's value. RPBE, without dispersion, has the same sign as r²SCAN+rVV10.", "zero_point_term_to_add_eV": {"r²SCAN+rVV10": 0.07}}, {"quantity": "reaction energy to the lowest product found", "definition": "The same equation's energy, to the lowest product of a separate search over sites and conformers, which a learned potential proposed and DFT relaxed. No path to that product was calculated. This case's series take this value. Its route or site, before it relaxed: with the molecule's Al brought to a Si atom bonded to three Si, and its C to a Si atom bonded to three Si, across the bond between those. In it Si49 is bonded to Si41, Si48, Si52 and Al73; Si52 is bonded to C78, Si44, Si43 and Si49; Al73 is bonded to C74, Cl82, Si49 and Si50; C78 is bonded to H80, H79, H81 and Si52.", "eV": {"r²SCAN+rVV10": -2.87, "HSE06-D3(BJ)": -2.93, "rev-vdW-DF2": -2.64, "RPBE": -1.83}, "agreement": "The slab's 3 methods with dispersion agree on the sign, and span 0.29 eV, or 10% of r²SCAN+rVV10's value. RPBE, without dispersion, has the same sign as r²SCAN+rVV10."}], "notes": ["HSE06-D3(BJ)'s exact exchange is on VASP's coarser grid (PRECFOCK = Fast). "], "states": {"about": "All of these are r²SCAN+rVV10's, unless a key names another method. An atom's number is its place in the cell, and a bonded neighbour is any atom within about 1.3 times the sum of the covalent radii, which at a saddle can be a mere contact. Energies count from the surface before the step, with any arriving gas far away. A slab's gap and edges are those of the whole thin slab at its k-points, surface states and underside included, so they aren't the material's own. Those points omit Γ, so they can overstate even the slab's gap, and serve only to compare states. Where a molecule has no bound empty level, its LUMO is a state of its box. The dipole is the whole cell's, and is positive where its positive end is on top. Bader's charges are left out where their basins were doubtful, and on a slab with covalent bonds between like atoms, where their signs can mislead. Hirshfeld's are on another scale, and are usually several times smaller. ", "in_order": [{"state": "the surface before the step", "is": "a minimum", "lengths_Å": {"Si50–Si53": 2.34}, "bonded_neighbours_Å": {"Si50": "Si53 2.34, Si42 2.38, Si41 2.38", "Si53": "Si44 2.33, Si45 2.33, Si50 2.34"}, "hirshfeld_charges_e": {"Si50": -0.08, "Si53": 0.1}, "gap_eV": {"r²SCAN+rVV10": 0.44, "HSE06-D3(BJ)": 0.8}, "band_edges_from_the_vacuum_eV": {"r²SCAN+rVV10": {"highest_filled": -5.35, "lowest_empty": -4.9}, "HSE06-D3(BJ)": {"highest_filled": -5.5, "lowest_empty": -4.7}}, "dipole_e_Å": -0.22}, {"state": "the arriving gas", "is": "a molecule of AlC₂H₆Cl", "lengths_Å": {"Al73–C78": 1.94}, "bonded_neighbours_Å": {"Al73": "C78 1.94, C74 1.94, Cl82 2.11", "C78": "H79 1.09, H81 1.09, H80 1.10, Al73 1.94"}, "hirshfeld_charges_e": {"Al73": 0.56, "C78": -0.27}, "homo_lumo_gap_eV": {"r²SCAN+rVV10": 5.8, "HSE06-D3(BJ)": 6.48}}, {"state": "the adsorbed complex", "is": "a minimum off the path, the lowest that was found with the gas whole, which may lie at another site", "energy_eV": -2.0, "lengths_Å": {"Al73–C78": 1.95, "Cl82–Si49": 2.19, "Al73–Si52": 2.49}, "bonded_neighbours_Å": {"Si49": "Cl82 2.19, Si41 2.35, Si48 2.35, Si52 2.40", "Si52": "Si44 2.35, Si43 2.35, Si49 2.40, Al73 2.49", "Al73": "C78 1.95, C74 1.95, Si52 2.49, Cl82 2.51", "C78": "H81 1.09, H80 1.10, H79 1.10, Al73 1.95", "Cl82": "Si49 2.19, Al73 2.51"}, "hirshfeld_charges_e": {"Si49": 0.09, "Si52": -0.06, "Al73": 0.37, "C78": -0.28, "Cl82": -0.01}, "gap_eV": {"r²SCAN+rVV10": 0.61, "HSE06-D3(BJ)": 0.97}, "dipole_e_Å": -0.15, "other_bonds_since_the_reactants": "Si49–Cl82 and Si52–Al73 formed"}, {"state": "the path's start", "is": "no minimum, but the point from which DFT's free relaxation began, as the potential's search placed it", "energy_eV": -0.36, "lengths_Å": {"Al73–Si50": 3.99, "C78–Si53": 3.81, "Al73–C78": 1.95, "Si50–Si53": 2.34}}, {"state": "the path's end", "is": "a minimum", "energy_eV": -2.55, "lengths_Å": {"Al73–Si50": 2.42, "C78–Si53": 1.89, "Al73–C78": 3.79, "Si50–Si53": 2.42}, "bonded_neighbours_Å": {"Si50": "Si41 2.35, Si42 2.36, Si53 2.42, Al73 2.42", "Si53": "C78 1.89, Si45 2.36, Si44 2.36, Si50 2.42", "Al73": "C74 1.93, Cl82 2.12, Si50 2.42", "C78": "H79 1.09, H81 1.09, H80 1.09, Si53 1.89"}, "hirshfeld_charges_e": {"Si50": -0.06, "Si53": 0.11, "Al73": 0.43, "C78": -0.2}, "gap_eV": {"r²SCAN+rVV10": 0.64, "HSE06-D3(BJ)": 1.0}, "dipole_e_Å": 0.06}]}, "structures": {"about": "Positions in Å of the reacting groups and the atoms that hold them, with the vacuum along +z. The slab is periodic in its plane, so two bonded atoms may be printed a cell apart. The minima and saddles are r²SCAN+rVV10's.", "the path's start": "Si41 4.23 6.79 13.78; Si42 6.80 9.35 13.78; Si44 6.65 4.06 13.76; Si45 9.52 6.93 13.76; Si50 5.90 7.68 15.24; Si53 7.47 6.10 14.50; Al73 7.08 6.47 18.85; C74 8.00 8.15 19.14; H75 8.61 8.07 20.05; H76 7.31 8.99 19.29; H77 8.68 8.40 18.32; C78 7.87 4.87 18.08; H79 8.76 5.06 17.48; H80 7.16 4.27 17.50; H81 8.19 4.22 18.91; Cl82 5.21 6.22 19.79", "the path's end": "Si41 4.19 6.73 13.65; Si42 6.84 9.41 13.72; Si44 6.67 4.13 13.74; Si45 9.45 6.91 13.75; Si50 5.96 7.59 14.94; Si53 7.69 5.89 14.94; Al73 5.14 7.72 17.22; C74 6.00 8.35 18.83; H75 6.19 7.50 19.50; H76 5.37 9.05 19.38; H77 6.96 8.83 18.63; C78 8.14 5.45 16.72; H79 8.95 4.72 16.74; H80 7.29 5.01 17.25; H81 8.48 6.34 17.27; Cl82 3.26 6.75 17.42"}, "run_times": ["search for the step's paths with the learned potential PET-MAD and D3(BJ) (82 atoms): 2,762 s on 16 vCPUs (AMD EPYC).", "first guesses at the step's saddles with the learned potential PET-MAD and D3(BJ) (82 atoms): 265 s on 16 vCPUs (AMD EPYC).", "searches for saddles and their ends with a learned potential, and not DFT, 3 runs (82 atoms): 17 to 252 s each on one shared H100.", "turning groups about their bonds, with no energies: 3 s on 4 vCPUs (AMD EPYC).", "relaxations with a learned potential, and not DFT, 2 runs (82 atoms): 37 to 80 s each on one shared H100.", "checks of the proposed structures with the learned potential PET-MAD and D3(BJ), 2 runs (82 atoms): 19 to 93 s each on 8 vCPUs (Intel Xeon).", "r²SCAN+rVV10 relaxation in VASP, with the learned potential PET-MAD choosing the steps, 10 runs (72 to 82 atoms): 577 to 902 s each on 32 vCPUs (AMD EPYC).", "r²SCAN+rVV10 single point in VASP, after a rough start in RPBE, 12 runs (72 to 82 atoms): 548 to 2,468 s each on 32 vCPUs (AMD EPYC, Intel Xeon).", "r²SCAN+rVV10 relaxation of a molecule in VASP, with the learned potential PET-MAD choosing the steps (10 atoms): 507 s on 8 vCPUs (AMD EPYC).", "r²SCAN+rVV10 single point of a molecule in VASP, after a rough start in RPBE (10 atoms): 121 s on 8 vCPUs (AMD EPYC).", "r²SCAN+rVV10 search for saddles and their ends in VASP, with the learned potential PET-MAD choosing the steps (82 atoms): 2,624 s on 32 vCPUs (AMD EPYC).", "search for the lowest product with the learned potential PET-MAD and D3(BJ) (82 atoms): 155 s on 16 vCPUs (Intel Xeon).", "rev-vdW-DF2 single point in VASP, after a rough start in RPBE, 4 runs (72 to 82 atoms): 514 to 1,057 s each on 16 vCPUs (AMD EPYC, Intel Xeon).", "RPBE single point in VASP, after a rough start in RPBE, 4 runs (72 to 82 atoms): 424 to 684 s each on 16 vCPUs (AMD EPYC, Intel Xeon).", "HSE06-D3(BJ) single point in VASP, after a rough start in RPBE, 4 runs (72 to 82 atoms): 772 to 1,452 s each on 32 vCPUs (AMD EPYC, Intel Xeon).", "rev-vdW-DF2 single point of a molecule in VASP, after a rough start in RPBE (10 atoms): 64 s on 8 vCPUs (AMD EPYC).", "RPBE single point of a molecule in VASP, after a rough start in RPBE (10 atoms): 69 s on 8 vCPUs (AMD EPYC).", "HSE06-D3(BJ) single point of a molecule in VASP, after a rough start in RPBE (10 atoms): 46 s on 8 vCPUs (AMD EPYC).", "r²SCAN+rVV10 force constants by finite differences in VASP, 3 runs (72 to 82 atoms): 1,862 to 9,074 s each on 32 vCPUs (AMD EPYC, Intel Xeon).", "r²SCAN+rVV10 force constants by finite differences in VASP (10 atoms): 2,296 s on 8 vCPUs (AMD EPYC)."]}